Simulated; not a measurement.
{"formula": "GaAsO4", "space_group": "P3_121", "property": "point defect", "of": {"defect": "As on Ga's site"}, "method": {"name": "DD-RSH-CAM supercell at one k-point, with the atoms held where r²SCAN left them after a search in PBEsol, and corrected for its size", "program": "VASP 6.6.1, with our DFT code for the band gap and the permittivities, and pydefect 0.10.1 for the correction", "known_error": "This sort of defect wasn't checked systematically, but donors' levels deeper than 0.1 eV were 0.4 eV from measured ones on average, and anion vacancies' 0.2 eV."}, "notes": ["Charges from +2 to 0 were calculated, in a supercell of 72 atoms whose images lie 10.0 Å apart. There, at one mean-value k-point, away from Γ, VASP relaxed ten defect structures with PBEsol, and then, with r²SCAN, the best at each charge that the defect held. A relaxation stops, often at its first step in the second functional, once it is predicted to gain under 4 meV more in the first or 8 meV in the second, and that gain is counted. One that runs out of steps may have up to 50 meV left. The size correction (after Kumagai and Oba) uses a static permittivity of 5.9 to 6.0 by axis.", "Only the nearest neighbours are listed, so longer bonds may be left out.", "In our tests on nine oxides of Zn, Cd or main-group metals, DD-RSH-CAM's gap was always wider than the measured one, by 0.7 eV on average. So this gap may be too wide, and levels may lie nearer one edge or both than is given.", "The remaining notes are on the crystal's structure and ground state.", "The gap in r²SCAN is typically 20 to 30% too narrow, by our tests."], "caution": "Some of these results are doubtful; see the notes after them.", "structure": {"cell": {"a": 4.999, "c": 11.439}, "sites": [["Ga", "3a", 0.451, 0, "1/3"], ["As", "3b", 0.4491, 0, "5/6"], ["O", "6c", 0.0801, 0.6825, 0.2836], ["O", "6c", 0.1014, 0.7044, 0.7949]], "relaxed_in": "r²SCAN", "starting_structure": "a measured one from the Crystallography Open Database"}, "values": {"host_band_gap_eV": 7.95, "stable_charges": [2, 0], "further_charges_may_be_stable": true, "transition_levels": [{"charges": "+2/0", "above_valence_band_eV": 4.58, "below_conduction_band_eV": 3.37}]}, "ground_state": {"method": "r²SCAN", "program": "our DFT code", "energy_above_hull_meV_per_atom": 0, "magnetic_order": "none"}, "notes_on_the_results": {"notes": ["VASP then ran DD-RSH-CAM on three of the defect's structures and on the perfect cell, with the atoms held. Those are the states that were stable in r²SCAN or might become so, and the hybrid hasn't tested any other charge. The valence-band top is the perfect cell's highest level, moved by r²SCAN's step from its k-point to the true top, and the gap of 8.0 eV is DD-RSH-CAM's by our DFT code. DD-RSH-CAM's share of exact exchange falls from 100% at short range to 34% at long range, which is the inverse of the crystal's electronic permittivity, and is half way between at 0.4 Å.", "As the Fermi level rises through the gap, the defect's charge goes from +2 to 0. (+2/0) lies 4.58 eV above the valence-band top and 3.37 eV below the conduction-band bottom. It takes more than one electron at once (negative U), and there the charge +1 lies 0.65 eV higher. No negative state was found to be stable in the gap.", "Counting from the valence-band top, the study from r²SCAN's energies, in HSE06's gap of 5.4 eV, has (+2/0) at 2.64 eV. That puts (+2/0) 2.76 eV below HSE06's conduction-band bottom.", "At a charge of +2, it has 4 O at 1.70 Å, where Ga had 4 O at 1.83 Å. At a charge of 0, it has 3 O at 1.80 to 1.85 Å, where Ga had 4 O at 1.83 Å (of which 1 O is now 2.76 Å away), and lies 0.3 Å off the site, and one O atom has moved 1.2 Å away from the defect's site.", "At a charge of 0, DD-RSH-CAM leaves a force of 1.4 eV/Å, net of any in the perfect cell, on an atom, so that state might gain up to some tenths of an eV by relaxing.", "No run was made at a negative charge, since the search stops where PBEsol shows no level of the defect's own for more electrons, so such a state isn't ruled out."]}, "run_times": {"this_property": ["Our DFT code, r²SCAN DFPT permittivity and Born charges with their ground state (18 atoms, 50 k-points, further k-points of its own for the field's response): 12 s on 16 vCPUs (AMD EPYC).", "Our DFT code, RPA@r²SCAN dielectric matrix at one q-point with its ground state (18 atoms, 4 k-points, 1,033 empty bands, 150 eV screening cutoff): 19 s on 16 vCPUs (AMD EPYC).", "Our DFT code, DD-RSH-CAM single point (18 atoms, 36 k-points): 49 s on 16 vCPUs (AMD EPYC).", "Our DFT code, r²SCAN single point (18 atoms, 50 k-points): 8 s on 4 vCPUs (AMD EPYC 9R45).", "Our DFT code, HSE06 single point (18 atoms, 36 k-points): 29 s on 16 vCPUs (AMD EPYC).", "Our DFT code, r²SCAN single point with band energies (18 atoms, 72 k-points, bands at 4 k-points): 12 s on 4 vCPUs (Intel Xeon 6975P-C).", "Our DFT code, r²SCAN DFPT Γ-point phonons, permittivity and Born charges with their ground state (18 atoms, 50 k-points, further k-points of its own for the field's response): 1.8 min on 4 vCPUs (Intel Xeon 6975P-C).", "pydefect, finite-size charge corrections, 9 runs: 2 to 3 s each on 4 vCPUs, summing to 20 s.", "Its runs, timed or not, include those on the perfect crystal, and the semilocal search for the defect's structures."]}}